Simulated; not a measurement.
{"formula": "Sc2RhGa8", "space_group": "P4/mmm", "property": "orbital make-up of the electronic states", "method": {"name": "r²SCAN, with Löwdin's projections of the states", "program": "our DFT code", "known_error": "In our tests on 61 crystals, our DFT code and VASP agreed within 0.05 eV on a centre and 1 point on a share nine times in ten, but another choice of orbitals often changes a share by 10 to 60% of itself, and typically moves a centre by 0.1 eV, or by 0.3 for an early metal's d and 0.7 for a metal's p."}, "notes": ["Our DFT code projects the states on free atoms' orbitals, made orthogonal by Löwdin's method, and our own script averages over energy, so counts and shares are approximate.", "A shell's centre is the mean energy of the middle 80% of its filled states, over all its element's atoms, and its marks are the means around their 10% and 90% points. Its count includes its share of the bonds, so a formally empty shell has one too.", "Energies are from the Fermi level, and states are counted down to −12 eV, or −17 for Sc 3d, Ga 4s and Ga 4p. A shell may have gaps between its marks, so its centre is a mean and needn't be a level. Weight in a distant band can pull a mark far out, and the centre too.", "Densities of states are of both spins, and are converged to about 5%, except beside narrow peaks and in dips. Those at the Fermi level are averaged over about 0.1 eV, so beside a steep edge they take in its tail.", "The rest of the states lies in shells that aren't named, such as most elements' outer s, or in no orbital, as between the atoms. Most metals' empty p shells aren't projected on, so their neighbours' counts and shares take in part of that weight.", "The d shell of Sc is wide enough to take in part of the neighbours' states, so its weight in the filled states and at the Fermi level can be too high."], "values": {"filled_shells": {"Sc 3d": {"electrons_per_atom": 2.1, "centre_eV": -2.38, "lower_mark_eV": -6.5, "upper_mark_eV": -0.5}, "Rh 4d": {"electrons_per_atom": 8.4, "centre_eV": -3.37, "lower_mark_eV": -5.5, "upper_mark_eV": -1.5}, "Ga 4s": {"electrons_per_atom": 1.1, "centre_eV": -6.74, "lower_mark_eV": -10.0, "upper_mark_eV": -2.6}, "Ga 4p": {"electrons_per_atom": 2.0, "centre_eV": -3.93, "lower_mark_eV": -8.7, "upper_mark_eV": -1.0}}, "states_at_the_fermi_level_per_eV_per_atom": 0.32, "mean_states_per_eV_per_atom_in_ranges_from_the_fermi_level": {"−1.5 to 0 eV": 0.35, "−0.3 to 0 eV": 0.28, "0 to 0.3 eV": 0.34, "0 to 1.5 eV": 0.38}, "shares_at_the_fermi_level_percent": {"Ga 4p": 46, "Sc 3d": 26, "Ga 4s": 15, "Rh 4d": 9, "the rest": 3}, "states_at_the_fermi_level_per_eV_per_atom_of_its_element": {"Sc 3d": 0.45, "Rh 4d": 0.32, "Ga 4s": 0.064, "Ga 4p": 0.2}}, "structure": {"cell": {"a": 4.145, "c": 10.768}, "sites": [["Sc", "2g", 0, 0, 0.3133], ["Rh", "1a", 0, 0, 0], ["Ga", "2e", 0, 0.5, 0.5], ["Ga", "2h", 0.5, 0.5, 0.3076], ["Ga", "4i", 0, 0.5, 0.1295]], "relaxed_in": "r²SCAN", "starting_structure": "a calculated one from the Alexandria database"}, "ground_state": {"method": "r²SCAN", "program": "our DFT code", "energy_above_hull_meV_per_atom": 0, "magnetic_order": "none"}, "notes_on_the_results": {"notes": ["Within 1.5 eV of the Fermi level the density of states, per eV and atom and averaged over about 0.1 eV, is highest (0.49) at +1.35 eV. Within 1.5 eV of the Fermi level it is lowest (0.26) at −0.30 eV."]}, "run_times": {"this_property": ["Our DFT code, r²SCAN single point with density of states (11 atoms, 324 k-points, 1,536-point k-mesh for the density of states): 21 s on 16 vCPUs (AMD EPYC)."]}}